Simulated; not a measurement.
{"formula": "BaRu4Sn6", "space_group": "I-42m", "property": "orbital make-up of the electronic states", "method": {"name": "r²SCAN, with Löwdin's projections of the states", "program": "our DFT code", "known_error": "In our tests on 61 crystals, our DFT code and VASP agreed within 0.05 eV on a centre and 1 point on a share nine times in ten, but another choice of orbitals often changes a share by 10 to 60% of itself, and typically moves a centre by 0.1 eV, or by 0.3 for an early metal's d and 0.7 for a metal's p."}, "notes": ["Our DFT code projects the states on free atoms' orbitals, made orthogonal by Löwdin's method, and our own script averages over energy, so counts and shares are approximate.", "A shell's centre is the mean energy of the middle 80% of its filled states, over all its element's atoms, and its marks are the means around their 10% and 90% points. Its count includes its share of the bonds, so a formally empty shell has one too.", "Energies are from the Fermi level, and states are counted down to −12 eV, or −17 for Ba 5p, Sn 5s and Sn 5p. A shell may have gaps between its marks, so its centre is a mean and needn't be a level. Weight in a distant band can pull a mark far out, and the centre too.", "Densities of states are of both spins, and are converged to about 5%, except beside narrow peaks and in dips. Those at the Fermi level are averaged over about 0.1 eV, so beside a steep edge they take in its tail.", "The rest of the states lies in shells that aren't named, such as most elements' outer s, or in no orbital, as between the atoms. Most metals' empty p shells aren't projected on, so their neighbours' counts and shares take in part of that weight.", "The empty d shell of Ba is projected on for the shares, and not for the counts.", "The d shell of Ba is wide enough to take in part of the neighbours' states, so its weight at the Fermi level can be too high.", "These states are calculated without spin–orbit coupling, which would split Ba 5p and Sn 5p."], "structure": {"cell": {"a": 7.02, "c": 9.812}, "sites": [["Ba", "2a", 0, 0, 0], ["Ru", "8i", 0.1594, 0.1594, 0.4152], ["Sn", "4c", 0, 0.5, 0], ["Sn", "8i", 0.1849, 0.1849, 0.7031]], "relaxed_in": "r²SCAN", "starting_structure": "a calculated one, made by putting other elements into a structure from the Materials Project or the Crystallography Open Database and relaxing it with the learned potential PET-OMat"}, "values": {"filled_shells": {"Ba 5p": {"electrons_per_atom": 5.9, "centre_eV": -13.05, "lower_mark_eV": -13.2, "upper_mark_eV": -11.5}, "Ru 4d": {"electrons_per_atom": 7.6, "centre_eV": -1.88, "lower_mark_eV": -4.3, "upper_mark_eV": -0.4}, "Sn 5s": {"electrons_per_atom": 1.5, "centre_eV": -7.1, "lower_mark_eV": -9.0, "upper_mark_eV": -2.9}, "Sn 5p": {"electrons_per_atom": 2.5, "centre_eV": -2.64, "lower_mark_eV": -6.4, "upper_mark_eV": -0.6}}, "states_at_the_fermi_level_per_eV_per_atom": 0.53, "mean_states_per_eV_per_atom_in_ranges_from_the_fermi_level": {"−1.5 to 0 eV": 1.19, "−0.3 to 0 eV": 0.88, "0 to 0.3 eV": 0.58, "0 to 1.5 eV": 0.31}, "shares_at_the_fermi_level_percent": {"Ru 4d": 59, "Sn 5p": 29, "Ba 5d": 6, "Sn 5s": 2, "the rest": 4}, "states_at_the_fermi_level_per_eV_per_atom_of_its_element": {"Ba 5d": 0.32, "Ru 4d": 0.86, "Sn 5s": 0.021, "Sn 5p": 0.28}}, "ground_state": {"method": "r²SCAN", "program": "our DFT code", "energy_above_hull_meV_per_atom": 38, "magnetic_order": "none"}, "notes_on_the_results": {"notes": ["Within 1.5 eV of the Fermi level the density of states, per eV and atom and averaged over about 0.1 eV, is highest (1.51) at −1.35 eV. It stays above half of that from −2.38 to −0.12 eV, which reaches beyond those 1.5 eV. Unaveraged, it is under 0.002, as in a gap or a very light band, from about +0.34 to +0.79 eV."]}, "run_times": {"this_property": ["Our DFT code, r²SCAN single point with density of states, 2 runs (11 atoms, 7×7×7 k-mesh, 13×13×13 k-mesh for the density of states): 55 to 57 s each on 16 vCPUs (AMD EPYC).", "Of these, the runs added for the analysis of the shells (methods run: r²SCAN) used 15 vCPU-minutes.", "Of these, the runs added for the analysis of the Fermi level (methods run: r²SCAN) used 15 vCPU-minutes.", "A calculation may also rest on runs that weren't added for it."]}}